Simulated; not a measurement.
{"series": "Decomposition of MH(CO)4 in the gas", "what_changes": "the metal M", "about": "These values are gathered from the members' own records, and the series may have further members that aren't given here. A pair of members is compared in the methods that have both. The methods disagree on it if two put it in opposite orders, each by more than any stated margin, and it's otherwise too close to tell if one is within that margin. Signs are counted likewise. A percentage is null where the mean size is within the margin. Agreement between methods doesn't show that they're right.", "quantities": [{"quantity": "log10 of the forward rate per second of the first step of decomposition, or of a ceiling on it, at 300 °C", "methods_and_checks": ["Single points in Gaussian bases in the DFT code, on PBE0-D3(BJ) structures, for the single steps that a search with the learned potential OrbMol-v2 found likeliest. Saddles have transition-state theory's rates, and bonds that break without one a ceiling, from rejoining at every collision. The rates are for 10 Pa of the vapour in 100 Pa of N2, and are forward ones alone, so less is lost where the products rejoin. Surfaces, chains and routes of several steps aren't counted, and can be far faster. Against 5 measured rates of silanes' and aluminium alkyls' eliminations at high pressure, the rates were off by a mean factor of 18.1 in ωB97M-V, 19.8 in PBE0-D3(BJ) and 86.0 in r²SCAN-D4. As free-energy barriers, in ωB97M-V, 8 differences between them of over 0.2 eV (0.68 on average) were 29% off, and 100% had the right sign. So ωB97M-V missed our pass mark (tenfold, with differences under 50% off and 85% right in sign). No transition metal's rate was checked, nor the slowing at low pressure."], "members": [{"member": "RhH(CO)4", "note": "In ωB97M-V at 300 °C the fastest is RhH(CO)4 → RhH(CO)3 + CO, which has only a ceiling. It's for single molecules, with no oligomer counted.", "ωB97M-V": 6.5, "PBE0-D3(BJ)": 5.9, "r²SCAN-D4": 5.5, "ωB97M(2)": 5.9, "CCSD(T)": 6.2}, {"member": "IrH(CO)4", "note": "In ωB97M-V at 300 °C the fastest is IrH(CO)4 → IrH(CO)3 + CO, which has only a ceiling. It's for single molecules, with no oligomer counted.", "ωB97M-V": 5.4, "PBE0-D3(BJ)": 4.6, "r²SCAN-D4": 4.2, "ωB97M(2)": 5.0, "CCSD(T)": 5.6}], "agreement": {"margin": 0.5, "all methods": {"on_each_member's_sign": {"agree": 2, "disagree": 0}, "on_each_pair's_order": {"agree": 1, "disagree": 0}}, "PBE0-D3(BJ) against ωB97M-V": {"on_each_member's_sign": {"agree": 2, "disagree": 0}, "on_each_pair's_order": {"agree": 1, "disagree": 0}, "mean_difference": -0.7, "mean_absolute_difference_as_percent_of_the_mean_size": 11.8, "mean_absolute_difference_in_changes_between_members_as_percent_of_their_mean_size": 18.2}, "r²SCAN-D4 against ωB97M-V": {"on_each_member's_sign": {"agree": 2, "disagree": 0}, "on_each_pair's_order": {"agree": 1, "disagree": 0}, "mean_difference": -1.1, "mean_absolute_difference_as_percent_of_the_mean_size": 18.5, "mean_absolute_difference_in_changes_between_members_as_percent_of_their_mean_size": 18.2}, "ωB97M(2) against ωB97M-V": {"on_each_member's_sign": {"agree": 2, "disagree": 0}, "on_each_pair's_order": {"agree": 1, "disagree": 0}, "mean_difference": -0.5, "mean_absolute_difference_as_percent_of_the_mean_size": 8.4, "mean_absolute_difference_in_changes_between_members_as_percent_of_their_mean_size": 18.2}, "CCSD(T) against ωB97M-V": {"on_each_member's_sign": {"agree": 2, "disagree": 0}, "on_each_pair's_order": {"agree": 1, "disagree": 0}, "mean_difference": -0.05, "mean_absolute_difference_as_percent_of_the_mean_size": 4.2, "mean_absolute_difference_in_changes_between_members_as_percent_of_their_mean_size": 45.5}}}]}